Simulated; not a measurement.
{"formula": "LiZn(CO3)(OH)", "space_group": "Pmn2_1", "property": "surface energy and band edges", "of": {"face": "(1 0 1)", "terminations": ["O, with Li at 0.18 Å beneath it as cut", "O, with Zn at 0.21 Å beneath it as cut"]}, "method": {"name": "r²SCAN on a slab", "program": "dft"}, "notes": ["The cut breaks 3.7 Li–O (1.99 Å) and 3.7 Zn–O (1.95 Å) bonds per nm², for the two new faces together.", "The slab's two sides differ, so its energy and stress are their means, and any pair of numbers is in the order of the terminations.", "The slab is bare and stoichiometric. A learned potential (PET-OMat) chose its cut.", "The remaining notes are on the crystal's structure and ground state.", "The gap in r²SCAN is typically 20 to 30% too narrow, by our tests."], "caution": "Some of these results are doubtful; see the notes after them.", "values": {"mean_surface_energy_J_per_m2": null, "ionisation_energy_eV": null, "electron_affinity_eV": null}, "structure": {"cell": {"a": 3.305, "b": 5.292, "c": 9.531}, "sites": [["Li", "2a", 0, 0.1668, 0], ["Zn", "2a", 0, 0.4295, 0.338], ["H", "2a", 0, 0.6283, 0.029], ["C", "2a", 0, 0.9413, 0.2715], ["O", "2a", 0, 0.1485, 0.1996], ["O", "2a", 0, 0.5258, 0.9436], ["O", "2a", 0, 0.728, 0.2079], ["O", "2a", 0, 0.9549, 0.4061]], "relaxed_in": "r²SCAN", "starting_structure": "a calculated one from the Open Quantum Materials Database", "slab": {"atoms": 96, "thickness_A": 18.7, "surface_cell": {"a": 5.29, "b": 10.09, "gamma": 90.0}}}, "ground_state": {"method": "r²SCAN", "program": "dft", "energy_above_hull_meV_per_atom": 0, "magnetic_order": "none"}, "notes_on_the_results": {"notes": ["As cut, the slab has an electric field inside, from a polar cut or from charge that passes between its sides, and it wasn't relaxed. Another termination of this face needn't have one. Such a field tilts a slab's levels, and makes its energy depend on its thickness. So its figures are unreliable, and none is given as a value."], "on_the_method": {"known_error": "None applies, since it gives no value."}}, "run_times": {"this_property": ["The learned potential PET-OMat, first guess at the structure, which DFT may not use (16 atoms): 8 s on 4 vCPUs (AMD EPYC).", "The learned potential PET-OMat, screening and relaxations of candidate slabs, 4 runs (at most 128 atoms): from 2.2 min (1 face) to 13 min (13 faces) on 16 vCPUs, summing to 23 min.", "r²SCAN relaxation in a fixed cell, 4 runs (cell with vacuum): from 15 s (32 atoms, 10 k-points, 6 steps) to 46 s (96 atoms, 8 k-points, 8 steps) on 16 vCPUs (AMD EPYC), summing to 1.8 min.", "r²SCAN single point, 10 runs: from 12 s (64 atoms, 6 k-points, cell with vacuum) to 2.6 min (96 atoms, 81 k-points, cell with vacuum) on 16 vCPUs (AMD EPYC), summing to 8.3 min.", "r²SCAN single point, 6 runs: from 10 s (16 atoms, 105 k-points) to 27 s (32 atoms, 21 k-points, cell with vacuum) on 4 vCPUs (AMD EPYC), summing to 1.8 min.", "r²SCAN single point with band energies, 2 runs (cell with vacuum): 27 s (48 atoms, 21 k-points, bands at 23 k-points) and 63 s (96 atoms, 12 k-points, bands at 18 k-points) on 16 vCPUs (AMD EPYC).", "r²SCAN single point with band energies, 2 runs (16 atoms, bands at 1 k-point): 8 s (30 k-points) and 11 s (48 k-points) on 4 vCPUs (AMD EPYC).", "HSE06 single point with band energies (16 atoms, 30 k-points, bands at 3 k-points): 11 s on 16 vCPUs (AMD EPYC).", "HSE06 single point, 2 runs (cell with vacuum): 36 s (32 atoms, 8 k-points) and 71 s (64 atoms, 6 k-points) on 16 vCPUs (AMD EPYC).", "Together these used 9.9 vCPU-hours.", "These runs were for 4 cuts of its faces together."]}}